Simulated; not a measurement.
{"formula": "Ru3PtGa4", "space_group": "Pmmm", "property": "Mössbauer parameters", "of": {"nucleus": "99Ru"}, "method": {"name": "r²SCAN", "program": "dft", "known_error": "In our tests its isomer shifts missed 11 measured ones by 0.06 mm/s on average, of a range of 1.9."}, "notes": ["The parameters are for atoms at rest. Velocities are for the γ ray of 89.4 keV. The coupling is eQVzz, for the excited level's tabulated quadrupole moment Q of +231 mb (Stone, IAEA, INDC(NDS)-0833, 2021). A site's number counts its element's sites in the structure's order.", "The isomer shift is against Ru metal, from the density at the nucleus by a straight line that is fitted to the measured shifts of 11 sites. Four of those are complex ions, which we calculated in salts of our own choice. We haven't compared this nucleus's calculated couplings with measured ones.", "Spin–orbit coupling is left out, which can move the gradients at and beside Pt. In our tests it moved some heavy elements' by next to nothing, and Bi's in Bi₂Se₃ by over half."], "structure": {"cell": {"a": 3.073, "b": 4.213, "c": 8.479}, "sites": [["Ru", "1a", 0, 0, 0], ["Ru", "2r", 0, 0.5, 0.2572], ["Pt", "1c", 0, 0, 0.5], ["Ga", "1f", 0.5, 0.5, 0], ["Ga", "1h", 0.5, 0.5, 0.5], ["Ga", "2s", 0.5, 0, 0.2406]], "relaxed_in": "r²SCAN", "starting_structure": "a calculated one from the Alexandria database"}, "values": {"sites": {"Ru1": {"isomer_shift_mm_per_s": -0.62, "quadrupole_coupling_mm_per_s": -0.1, "Vzz_1e21_V_per_m2": -1.27, "asymmetry": 0.26, "Vzz_axis": "along c"}, "Ru2": {"isomer_shift_mm_per_s": -0.65, "quadrupole_coupling_mm_per_s": -0.09, "Vzz_1e21_V_per_m2": -1.14, "asymmetry": 0.18, "Vzz_axis": "along a"}}, "mean_isomer_shift_mm_per_s": -0.64}, "ground_state": {"method": "r²SCAN", "program": "dft", "energy_above_hull_meV_per_atom": 12, "magnetic_order": "none"}, "notes_on_the_results": {"notes": ["By Löwdin's projections, Ru1's d orbitals hold 7.57 electrons, and dxy + dx²−y² − (dxz + dyz)/2 − dz² is 0.00, with z along the axis of Vzz; Ru2's d orbitals hold 7.57 electrons, and dxy + dx²−y² − (dxz + dyz)/2 − dz² is +0.01, with z along the axis of Vzz. These counts move charge from anions to cations, so they compare only between sites with like neighbours, and to about 0.03 electron. A positive imbalance makes Vzz more positive, but uneven p orbitals, which aren't counted, often outweigh it.", "The remaining notes are on the crystal's structure and ground state.", "The crystal lies 12 meV per atom above another structure of this formula, one built by analogy with a form of Sc₄Ru₃Pt, in space group R-3m."]}, "run_times": {"this_property": ["r²SCAN single point with electric field gradients, 2 runs (8 atoms): 14 s (1,650 k-points) and 23 s (3,458 k-points) on 16 vCPUs (AMD EPYC).", "r²SCAN single point (8 atoms, 800 k-points): 31 s on 4 vCPUs (AMD EPYC).", "Together these used 12 vCPU-minutes."]}}